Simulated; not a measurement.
{"formula": "C17H10FN3O2", "space_group": "P-1", "property": "orbital make-up of the electronic states", "method": {"name": "r²SCAN+rVV10, with Löwdin's projections of the states", "program": "our DFT code", "known_error": "In our tests on 61 crystals, our DFT code and VASP agreed within 0.05 eV on a centre and 1 point on a share nine times in ten, but another choice of orbitals often changes a share by 10 to 60% of itself, and typically moves a centre by 0.1 eV, or by 0.3 for an early metal's d and 0.7 for a metal's p."}, "notes": ["Our DFT code projects the states on free atoms' orbitals, made orthogonal by Löwdin's method, and our own script averages over energy, so counts and shares are approximate.", "A shell's centre is the mean energy of the middle 80% of its filled states, over all its element's atoms, and its marks are the means around their 10% and 90% points. Its count includes its share of the bonds, so a formally empty shell has one too.", "Energies are from the valence-band top, and states are counted down to −12 eV. A shell may have gaps between its marks, so its centre is a mean and needn't be a level. Weight in a distant band can pull a mark far out, and the centre too.", "The shares of the highest filled and the lowest empty state are means over any states that are degenerate with them. Those within 0.3 eV can differ, since a flatter band nearby can outweigh that state.", "The rest of the states lies in shells that aren't named, such as most elements' outer s, or in no orbital, as between the atoms.", "The remaining notes are on the crystal's structure and ground state.", "In a crystal of molecules, the gap in r²SCAN+rVV10 was typically 35 to 45% narrower than by G₀W₀ in our tests."], "caution": "Some of these results are doubtful; see the notes after them.", "values": {"filled_shells": {"C 2p": {"electrons_per_atom": 2.7, "centre_eV": -5.16, "lower_mark_eV": -9.9, "upper_mark_eV": -1.1}, "H 1s": {"electrons_per_atom": 0.7, "centre_eV": -6.15, "lower_mark_eV": -10.0, "upper_mark_eV": -3.3}, "O 2p": {"electrons_per_atom": 4.4, "centre_eV": -4.53, "lower_mark_eV": -8.8, "upper_mark_eV": -1.4}, "N 2p": {"electrons_per_atom": 3.1, "centre_eV": -4.68, "lower_mark_eV": -10.2, "upper_mark_eV": -1.2}, "F 2p": {"electrons_per_atom": 5.3, "centre_eV": -6.18, "lower_mark_eV": -9.3, "upper_mark_eV": -3.5}}, "shares_within_0.3_eV_of_the_valence_band_top_percent": {"C 2p": 72, "N 2p": 20, "O 2p": 4, "F 2p": 3, "the rest": 1}, "shares_within_0.3_eV_of_the_conduction_band_bottom_percent": {"C 2p": 77, "N 2p": 10, "O 2p": 10, "the rest": 3}, "shares_of_the_highest_filled_state_percent": {"C 2p": 74, "N 2p": 20, "F 2p": 3, "O 2p": 2, "the rest": 1}, "shares_of_the_lowest_empty_state_percent": {"C 2p": 75, "N 2p": 12, "O 2p": 10, "the rest": 3}}, "structure": {"cell": {"a": 5.642, "b": 7.274, "c": 15.568, "alpha": 80.45, "beta": 90, "gamma": 85.94}, "sites": [["C", "2i", 0.0123, 0.0434, 0.1146], ["C", "2i", 0.0069, 0.8533, 0.3537], ["C", "2i", 0.0226, 0.437, 0.2415], ["C", "2i", 0.0282, 0.6763, 0.581], ["C", "2i", 0.0568, 0.4913, 0.1529], ["C", "2i", 0.0833, 0.953, 0.197], ["C", "2i", 0.0697, 0.0494, 0.7322], ["C", "2i", 0.1056, 0.1552, 0.5673], ["C", "2i", 0.1268, 0.4066, 0.8968], ["C", "2i", 0.189, 0.2683, 0.377], ["C", "2i", 0.189, 0.5134, 0.7183], ["C", "2i", 0.2096, 0.5717, 0.6271], ["C", "2i", 0.214, 0.8691, 0.8957], ["C", "2i", 0.2966, 0.958, 0.7453], ["C", "2i", 0.3404, 0.3565, 0.8584], ["C", "2i", 0.3695, 0.8672, 0.8274], ["C", "2i", 0.3706, 0.4077, 0.7699], ["H", "2i", 0.1298, 0.0459, 0.0594], ["H", "2i", 0.102, 0.3644, 0.966], ["H", "2i", 0.2243, 0.4545, 0.124], ["H", "2i", 0.26, 0.8846, 0.207], ["H", "2i", 0.2727, 0.0955, 0.5476], ["H", "2i", 0.3702, 0.5326, 0.5943], ["H", "2i", 0.4177, 0.9563, 0.6913], ["H", "2i", 0.4807, 0.2752, 0.8981], ["H", "2i", 0.4558, 0.2043, 0.1621], ["H", "2i", 0.4683, 0.6327, 0.2623], ["O", "2i", 0.202, 0.3321, 0.2891], ["O", "2i", 0.3585, 0.1721, 0.4113], ["N", "2i", 0.0461, 0.7342, 0.4903], ["N", "2i", 0.2174, 0.7477, 0.367], ["N", "2i", 0.2424, 0.6755, 0.4487], ["F", "2i", 0.2858, 0.7791, 0.9759]], "relaxed_in": "r²SCAN+rVV10", "starting_structure": "a measured one from the Crystallography Open Database"}, "ground_state": {"method": "r²SCAN+rVV10", "program": "our DFT code", "energy_above_hull_meV_per_atom": 315, "magnetic_order": "none"}, "notes_on_the_results": {"notes": ["What a shell has below the lowest energy that is counted, as in the 2s bands of N, O and F, is left out, so its count can be short. That limit may run through a band here, so the marks and centres of H 1s and N 2p may depend on it.", "The remaining notes are on the crystal's structure and ground state.", "Its volume ends 7% smaller than in the measured structure from which it began. The calculation leaves out thermal and zero-point expansion."]}, "run_times": {"this_property": ["Our DFT code, r²SCAN+rVV10 single point with density of states (66 atoms, 60 k-points, 320-point k-mesh for the density of states): 7.3 min on 16 vCPUs (Intel Xeon)."]}}